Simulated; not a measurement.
{"formula": "Ti2Zn3Ga3", "space_group": "Pmmm", "property": "electric field gradients and quadrupole couplings", "method": {"name": "r²SCAN", "program": "dft", "known_error": "In our tests on 74 crystals, 83 quadrupole couplings of various elements lay typically 10% from the measured ones, and within 25% four times in five, though small ones can be far off."}, "notes": ["The gradients are for atoms at rest. Vzz is the tensor's principal value of largest size. A coupling is the size of eQVzz/h, for the isotope's tabulated quadrupole moment Q (Stone, IAEA, INDC(NDS)-0833, 2021). A site's number counts its element's sites in the structure's order."], "caution": "Some of these results are doubtful; see the notes after them.", "structure": {"cell": {"a": 3.844, "b": 3.89, "c": 7.884}, "sites": [["Ti", "2q", 0, 0, 0.2551], ["Zn", "1b", 0.5, 0, 0], ["Zn", "1e", 0, 0.5, 0], ["Zn", "1g", 0, 0.5, 0.5], ["Ga", "1d", 0.5, 0, 0.5], ["Ga", "2t", 0.5, 0.5, 0.2427]], "relaxed_in": "r²SCAN", "starting_structure": "a calculated one from the Alexandria database"}, "values": {"sites": {"Ti": {"Vzz_1e21_V_per_m2": -0.2, "asymmetry": 0.98, "isotope": "49Ti", "quadrupole_coupling_size_MHz": 1.2, "highest_NQR_line_MHz": 0.23}, "Zn1": {"Vzz_1e21_V_per_m2": 4.09, "asymmetry": 0.24, "isotope": "67Zn", "quadrupole_coupling_size_MHz": 12.1, "highest_NQR_line_MHz": 3.58}, "Zn2": {"Vzz_1e21_V_per_m2": 4.16, "asymmetry": 0.29, "isotope": "67Zn", "quadrupole_coupling_size_MHz": 12.3, "highest_NQR_line_MHz": 3.62}, "Zn3": {"Vzz_1e21_V_per_m2": 4.92, "asymmetry": 0.15, "isotope": "67Zn", "quadrupole_coupling_size_MHz": 14.5, "highest_NQR_line_MHz": 4.33}, "Ga1": {"Vzz_1e21_V_per_m2": 8.84, "asymmetry": 0.49, "Vzz_axis": "along b", "isotope": "69Ga", "quadrupole_coupling_size_MHz": 36.5, "highest_NQR_line_MHz": 19.0}, "Ga2": {"Vzz_1e21_V_per_m2": 8.28, "asymmetry": 0.16, "Vzz_axis": "along c", "isotope": "69Ga", "quadrupole_coupling_size_MHz": 34.2, "highest_NQR_line_MHz": 17.2}}}, "ground_state": {"method": "r²SCAN", "program": "dft", "energy_above_hull_meV_per_atom": 0, "magnetic_order": "none"}, "notes_on_the_results": {"notes": ["By Löwdin's projections, Ga1's p orbital along the axis of Vzz holds 0.74 electrons, and the two across it 0.93 each on average; Ga2's p orbital along the axis of Vzz holds 0.87 electrons, and the two across it 0.99 each on average. These counts move charge from anions to cations, so they compare only between sites with like neighbours, and to about 0.03 electron. In our tests an imbalance of under 0.2 electron followed the gradient poorly.", "At Ti, Zn1, Zn2 and Zn3, a coarser mesh of k-points may change the gradient by up to a quarter, or by 0.04 × 10²¹ V/m² where it is small.", "Where the asymmetry is near 1, Vzz's sign and axis say little."]}, "run_times": {"this_property": ["r²SCAN single point with electric field gradients, 2 runs (8 atoms): 16 s (1,568 k-points) and 30 s (3,360 k-points) on 16 vCPUs (AMD EPYC).", "r²SCAN single point (8 atoms, 800 k-points): 34 s on 4 vCPUs (AMD EPYC).", "Together these used 15 vCPU-minutes."]}}